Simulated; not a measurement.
{"film": "amorphous In–Ga–Zn oxide (In:Ga:Zn = 1:1:2)", "defect": "a proton", "series": "Protons in whole cells of amorphous In–Ga–Zn oxides, from film to film", "method": "Plane-wave PAW DFT in our DFT code, at the one k-point (¼, ¼, ¼) and at the film's own fixed lattice. r²SCAN found the structures, with the middle of a smooth cutoff at 330 eV in the searches and then at 540 eV. HSE06, DD-PBE0 and HISS are single points at those structures, at 510 eV. DD-PBE0 has 1/ε∞ = 0.28 of exact exchange, by the film's calculated ε∞, and HISS is a double range-separated hybrid. An even number of electrons was relaxed without spin, and then tested for a lower magnetic state in r²SCAN, but not in the hybrids. \"HSE06, relaxed\" has each structure converged again in HSE06. The search alone was at the k-point (½, ½, ½). A site is named by the metals about its O in the perfect film. The proton was relaxed from three starts on every O, and from more on the lower ones, with no anneal of the film. The hydride was relaxed in holes throughout the cell, and again about the lowest. A minimum or a hop wasn't kept if its atoms that move over 0.5 Å are 20 or more, and form a chain across the cell, and so join their own images. A glass can relax for good when it's disturbed. So at low or limiting minima the defect was undone and the film relaxed, and any gain of over 0.05 eV was added back there, and at each minimum that is nearer to that film than to the first. That test can miss a gain, so a low site may still owe some of its depth to one. It can also find a gain that a form hadn't taken, which puts that form too high. At −1, H was also searched throughout the cell as a hydroxyl beside two electrons that metals trap, mostly by drawing two metals together as the O between them made way. That search was at (¼, ¼, ¼), and passed over any form whose undoing left the glass itself lower. Each such form has its own correction for images. It had no hops, so how fast it arises is unknown. The table's energies are r²SCAN single points at 540 eV on the search's structures. An O's lowest minimum may also be one that the search for hops came upon, and the low sites were searched hardest. The cell's lowest were relaxed again at 540 eV. A linear fit of ours, of the hybrids' energies to interatomic distances, then picked any further minima of charge +1 that a hybrid might put under the lowest, and up to three of those were converged too. One was passed over if it lay in another relaxed film, or if its own or a neighbour's undoing showed a gain in r²SCAN, or by that fit one of over half its depth in a hybrid. No value is the fit's. A formation energy has the Fermi level at the same method's conduction edge, with the atoms at rest, counts O from ½O₂ and H from ½H₂, and has Kumagai and Oba's correction for a charge's images, as the mean over the cell's converged structures at that charge. The level is the Fermi level at which the lowest forms that were found at the two charges tie, wherever they lie in the cell. It's counted from that edge, so one in the gap is negative. Lengths, charges and harmonic wavenumbers are r²SCAN's. In, Ga and Zn count as bonded to O within 2.65, 2.35 and 2.5 Å, and to H within 2.45, 2.2 and 2.25. A bond to O is broken or made if it passes that by 0.15 Å on both sides.", "film's_making": "The film is modelled by 8 cubic, periodic and stoichiometric cells of 162 atoms, with no surface and no hydrogen of their own. A learned potential cooled each from a melt, at 30 K/ps from 1,900 to 700 K, at no pressure. Most compositions were cooled more slowly, but those like this one then tend to crystallise. r²SCAN relaxed the cells to zero pressure, though a cube keeps a shear stress of about 1 GPa, and aged them: it put a vacancy (neutral, and +2) or a proton at each O, or a hydride beside each metal atom, relaxed, undid that and relaxed again, and kept any form that was over 0.04 eV lower with no O–O or metal–metal bond. A wider search can still find lower ones. A sputtered or ALD film isn't made so, and its structure may differ.", "known_errors": "In six cells of different compositions, r²SCAN's search for the proton went on with more starts at every O and about 70% more hops, which lowered the lowest site in one, by 0.06 eV. An anneal by a learned potential, of 32 ps at up to 900 K, then led to a deeper site in two, by 0.12 and 0.18 eV (9 and 15% of the long-range barrier), or in all six, by up to 0.5, if changes that span the cell count. None of those cells was of lowered density. Some of a site's depth in a hybrid may be a gain of the film's that r²SCAN lacks. The remaining tests were of defects at single sites in such films. Forms in five compositions were relaxed again in cells eight times as large, in r²SCAN at the lower cutoff and with no new search. Some bare vacancies then gave their electrons to the band, and fell by 0.4 to 1.5 eV (30% of r²SCAN's gap or more), so the small cell can hold forms that a film wouldn't. They were all three neutral ones whose filled level lay within 0.3 eV of the conduction edge, three of 13 from there to 0.7, and seven of nine at +1 within 0.6, but none of 13 deeper forms. With electrons kept at the defect, 39 levels moved by 0.05 eV (root mean square; 4% of that gap), and 81 formation energies by 0.06, but 20 others, in which more than five atoms move over 0.5 Å, by 0.18 (15%). At the same structures, 16 r²SCAN levels differed in VASP by 0.04 eV, and 40 formation energies by 0.07 (root mean squares; 3 and 5% of the gap). From each method's conduction edge, 29 levels lay on average 0.57 eV higher in r²SCAN than in the RPA with G₀W₀'s edge, and 0.40 higher in HSE06 (19 and 14% of G₀W₀'s gap). DD-PBE0's and HISS's differed from the RPA's by 2 and 5% of it (root mean squares), though their gaps are 17% wider. Those tests were made before the hydroxyl was searched at −1. With about twice the starts its energy stayed within 0.05 eV at 17 of 24 sites, fell at six, by up to 0.3 eV (about 25% of r²SCAN's gap), and rose at one, by 0.4. A site then also starts from the whole cell's other minima, which lowered about one in eight, by a median of 0.3 eV and up to 1.2. Others may be missed by as much. In cells eight times as large, 20 forms with two electrons trapped beside one H were relaxed again too. Five of the nine whose filled level lay over r²SCAN's conduction edge or within 0.3 eV of it gave them to the band, but none of 11 deeper ones. With their electrons kept, their levels moved by 0.05 eV (root mean square; 3% of r²SCAN's gap). With the hydroxyl, 13 r²SCAN levels differed in VASP by 0.02 eV (2% of the gap), and 11 lay on average 0.57 eV over the RPA's, HSE06's 0.36 over, DD-PBE0's 0.04 under and HISS's 0.06 over (19, 12, 1 and 2% of G₀W₀'s gap). The correction for images puts its whole charge at the H, which by a model of two point charges lowers its level by about 0.02 eV.", "lab_check": "We found no measured thermodynamic level or formation energy of this defect in an amorphous film, so those and their trends with composition are unchecked. r²SCAN and HSE06 make H a shallow donor in crystalline ZnO, In₂O₃ and β-Ga₂O₃, as H or muonium is observed to be, while DD-PBE0 and HISS put its (+1/−1) level 0.3 eV under β-Ga₂O₃'s conduction edge. In dense amorphous InGaZnO₄ each method makes the lowest H⁺ stabler than the lowest H⁻ up to the conduction edge, in all eight cells, and in HSE06 no neutral atom was stable at any of 58 sites, as measured carriers and muons imply. A hydroxyl beside two trapped electrons, which was searched after that check, is stabler than the cell's lowest H⁺ at the edge in one of them in DD-PBE0 and HISS, and in none in r²SCAN or HSE06. With no bar set, H⁻'s filled level there (at the 50 or so sites where it stood out from the valence band) was on average 27% shallower in HSE06 than a measured state that grows with H but may be OH's, and 3 to 6% deeper in HISS and DD-PBE0. Five of hydrogen's harmonic wavenumbers in crystalline ZnO and In₂O₃ were 5.3% from measured ones in r²SCAN (root mean square, with the stretches' anharmonicity taken out), which just misses our bar of 5%. HSE06's gap of amorphous InGaZnO₄ is 21% under measured ones, and DD-PBE0's and HISS's are 8 to 9% over.", "cell": {"name": "cell 7", "atoms": "In18 Ga18 Zn36 O90", "side_Å": 12.91, "film's_density_g/cm³": 5.67, "defects_per_cm³": "5e+20"}, "table_in_r²SCAN": {"columns": "the O and its metals; and at its lowest minimum, H's distances to that O and to the next in Å, the furthest move of an atom of the film in Å, and the energy. Energies are in eV, over the table's lowest.", "rows": ["72 In2Zn2 1.000 1.68 0.7 0.64", "73 InGaZn 1.007 1.76 1.7 1.05", "74 Ga2 0.989 1.87 1.5 0.47", "75 In2Zn2 0.978 2.03 1.3 0.29", "76 InGaZn 0.974 2.21 1.0 0.86", "77 InGaZn 0.971 2.87 0.2 1.32", "78 GaZn3 1.000 1.69 1.1 0.77", "79 In2Zn 0.983 1.90 1.4 0.39", "80 InGaZn 0.968 2.71 0.9 0.83", "81 In3 0.976 2.17 1.5 0.56", "82 In2GaZn 0.999 1.75 0.5 1.26", "83 Ga2Zn 1.000 1.74 0.6 0.76", "84 InGa2 0.977 2.21 0.3 1.98", "85 InZn3 0.976 1.93 1.6 0.82", "86 InGaZn 0.991 1.77 0.4 1.03", "87 InGaZn 0.989 1.83 1.6 0.00", "88 GaZn3 0.975 2.21 0.7 1.45", "89 In2Ga 0.972 2.28 0.9 0.76", "90 Ga2Zn 0.970 2.69 1.1 1.15", "91 In2Ga 0.991 2.01 0.3 1.19", "92 In2Zn2 0.981 1.89 1.1 0.69", "93 Ga2Zn2 1.005 1.74 0.9 1.15", "94 In2Zn2 0.968 2.23 1.1 0.93", "95 InGa2 0.984 2.23 0.5 1.23", "96 InGaZn2 0.982 2.21 0.6 1.46", "97 InGaZn 0.969 2.77 0.3 0.95", "98 InGaZn 0.982 2.06 0.4 0.61", "99 In2GaZn 0.978 1.97 1.6 0.68", "100 In3 0.975 2.23 0.7 0.72", "101 InGaZn2 0.974 2.26 1.2 0.88", "102 GaZn2 0.975 2.14 0.7 0.86", "103 InZn3 0.984 1.87 1.1 0.86", "104 GaZn3 0.996 1.85 1.5 0.66", "105 In3Ga 1.004 1.63 1.4 0.59", "106 InGaZn 1.017 1.53 0.5 0.94", "107 Ga2Zn 0.969 2.82 0.2 1.27", "108 GaZn3 1.027 1.58 0.7 1.65", "109 InZn3 0.982 1.80 0.8 0.26", "110 In2GaZn 0.998 1.76 0.5 1.17", "111 InGaZn2 0.987 1.81 1.4 0.64", "112 InZn2 0.989 1.68 0.5 0.73", "113 GaZn3 0.979 2.06 0.9 1.14", "114 InGaZn 1.002 1.85 0.6 0.67", "115 InGaZn2 0.988 1.98 0.5 1.75", "116 In2Zn2 0.993 1.79 0.7 0.82", "117 InZn3 0.974 2.38 1.1 0.64", "118 InZn3 0.968 2.43 0.9 0.80", "119 InGaZn2 1.010 1.72 0.7 1.01", "120 InGaZn2 0.988 1.72 0.5 0.33", "121 GaZn2 0.987 1.97 0.3 0.90", "122 In2Ga 0.988 1.82 0.3 1.05", "123 In2Zn2 0.974 2.09 1.0 1.16", "124 InGaZn 0.978 2.16 1.6 0.64", "125 InZn2 0.971 2.06 0.7 0.25", "126 GaZn2 0.978 2.03 0.3 0.77", "127 Zn4 0.967 2.37 1.2 0.44", "128 GaZn2 1.007 1.76 0.7 0.72", "129 In3Ga 0.973 2.17 0.6 1.47", "130 Zn4 1.009 1.65 1.2 0.19", "131 InZn3 0.989 1.86 1.2 0.70", "132 In2GaZn 1.027 1.50 0.6 0.88", "133 Ga2Zn 0.972 2.31 0.7 0.86", "134 InGa2 1.051 1.47 0.8 1.43", "135 GaZn2 0.996 1.68 1.8 0.26", "136 InGaZn 0.994 1.80 0.8 0.30", "137 InZn3 0.972 2.12 1.0 0.71", "138 Zn3 1.018 1.56 0.8 0.09", "139 GaZn3 0.981 2.02 1.1 1.47", "140 InZn3 0.976 1.98 0.4 1.08", "141 GaZn2 0.996 1.80 1.2 0.96", "142 In3Zn 0.983 1.79 0.8 0.91", "143 GaZn3 0.994 1.83 0.3 0.88", "144 In2Zn 0.978 1.94 0.2 0.26", "145 GaZn2 0.979 2.22 0.2 0.86", "146 InGaZn 0.970 2.27 0.3 0.48", "147 In4 0.976 2.07 0.9 0.48", "148 GaZn3 0.989 1.93 0.7 0.69", "149 InZn3 0.986 1.69 1.2 0.48", "151 In3Zn 0.981 1.85 0.4 0.98", "152 Ga2Zn 0.973 2.60 0.2 1.54", "153 In2Ga2 1.004 1.74 0.5 1.61", "154 InGaZn 0.980 1.77 1.5 1.00", "155 In2GaZn 0.993 1.82 1.5 0.54", "156 In2Zn2 0.987 1.97 1.0 0.74", "157 In2Zn2 1.010 1.58 0.9 0.75", "158 InGaZn2 0.995 1.80 0.5 1.23", "159 In2Ga 1.066 1.40 1.5 0.91", "160 In2Zn2 0.976 1.97 0.8 0.60", "161 Ga2Zn2 0.988 1.96 1.2 0.66"], "mean_eV": 0.85, "standard_deviation_eV": 0.38, "mean_by_metals_eV": {"InZn3": "0.71 at 9 sites", "In2Zn2": "0.74 at 9 sites", "GaZn2": "0.76 at 7 sites", "InGaZn": "0.76 at 14 sites", "In2GaZn": "0.91 at 5 sites", "In2Ga": "0.98 at 4 sites", "InGaZn2": "1.04 at 7 sites", "GaZn3": "1.09 at 8 sites", "Ga2Zn": "1.12 at 5 sites", "InGa2": "1.54 at 3 sites"}}, "O_on_which_no_minimum_was_kept": {"InGa2Zn": 1}, "cell's_gap_eV": {"r²SCAN": 1.4, "HSE06": 2.58, "DD-PBE0": 3.57, "HISS": 3.47, "HSE06, relaxed": 2.64}, "lowest_at_charge_+1": [{"site": "O 87 (InGaZn)", "its_metals_in_the_perfect_film_(and_how_many_O_each_has)": "Ga at 1.86 Å (4 O), Zn at 2.04 Å (4 O), In at 2.07 Å (4 O)", "hydrogen_is": "a hydroxyl", "hydrogen": [{"nearest_O_Å": 0.989, "next_O_Å": 1.82, "between_those_O_Å": 2.81, "nearest_O's_metals": "Ga at 1.90 Å (4 O), In at 2.31 Å (5 O)", "Bader_charge_e": 0.62}], "H's_wavenumbers_cm⁻¹": [3292, 1171, 828], "film's_change": {"furthest_move": "Zn by 1.65 Å", "move_over_0.5_Å": "1 Zn, 1 In and 2 O", "bonds_broken": "2 In–O and 2 Zn–O", "bonds_made": "3 In–O and 2 Zn–O"}, "atoms_within_3.5_Å_xyz": "H 0.00 0.00 0.00; O 0.93 -0.33 0.11; O -1.68 0.70 0.03; Ga 0.75 -2.20 0.33; In 1.68 1.04 1.82; Zn -1.35 2.00 -1.40; O -1.03 -2.67 0.44; O 0.10 0.41 2.96; O 1.69 2.55 0.50; O 0.16 1.93 -2.50; Ga -3.30 -0.09 0.27; In 2.06 2.17 -1.55; Zn -2.25 2.29 1.11; O 1.57 -2.40 1.93", "formation_energy_eV": {"r²SCAN": -1.16}, "notes": ["Here or in a minimum beside it the film itself has relaxed for good, for which 0.19 eV, from the search, was added to every method's energy."]}, {"site": "O 138 (Zn3)", "its_metals_in_the_perfect_film_(and_how_many_O_each_has)": "Zn at 1.83 Å (4 O), Zn at 1.88 Å (4 O), Zn at 1.91 Å (4 O)", "hydrogen_is": "a hydroxyl", "hydrogen": [{"nearest_O_Å": 1.018, "next_O_Å": 1.56, "between_those_O_Å": 2.56, "nearest_O's_metals": "Zn at 1.92 Å (4 O), Zn at 1.98 Å (4 O), Zn at 2.03 Å (4 O)", "Bader_charge_e": 0.64}], "H's_wavenumbers_cm⁻¹": [2707, 1252, 1142], "film's_change": {"furthest_move": "O by 0.81 Å", "move_over_0.5_Å": "1 O"}, "atoms_within_3.5_Å_xyz": "H 0.00 0.00 0.00; O -0.95 0.23 0.27; O 1.55 -0.11 -0.14; Zn -1.06 -1.02 1.80; Zn -2.02 -0.70 -1.03; Zn -0.66 2.13 0.92; Ga 1.80 1.43 -1.05; O 0.52 2.57 -0.47; O -0.32 -2.55 0.84; O -0.86 -1.60 -2.24; Ga 2.61 -1.57 -0.11; Zn 0.06 -2.99 -1.26; O 0.26 -0.67 3.19", "formation_energy_eV": {"r²SCAN": -1.06, "HSE06": -0.89, "DD-PBE0": -0.5, "HISS": -0.62, "HSE06, relaxed": -0.86}}], "lowest_H⁻_at_charge_−1,_from_167_starts": [{"hydrogen_is": "H on metal", "hydrogen": [{"nearest_O_Å": 2.49, "its_metals": "In at 1.89 Å (5 O), In at 1.98 Å (5 O)", "Bader_charge_e": -0.44}], "H's_wavenumbers_cm⁻¹": [1300, 1062, 647], "film's_change": {"furthest_move": "O by 0.45 Å"}, "atoms_within_3.5_Å_xyz": "H 0.00 0.00 0.00; In -1.56 -0.79 -0.72; In -0.02 1.85 0.68; O -1.64 1.60 -0.97; O 2.08 1.48 0.84; O 0.77 -2.54 -0.46; O 0.85 -1.20 2.29; O -1.21 1.06 2.28; O -1.95 -1.64 1.34; Ga -0.90 -0.77 2.63; O -0.61 -1.27 -2.62; Zn 2.37 1.51 -1.15; Zn 2.56 -0.25 1.62; O 2.62 -0.34 -1.79; Zn 1.14 -0.55 -3.03; O 0.69 2.97 -1.27; Ga -0.65 2.27 -2.37; Zn 0.62 -3.03 1.32; Zn 2.53 -2.17 -1.01", "formation_energy_eV": {"r²SCAN": 0.74, "HSE06": 0.54, "DD-PBE0": 0.1, "HISS": 0.13, "HSE06, relaxed": 0.51}}, {"hydrogen_is": "H on metal", "hydrogen": [{"nearest_O_Å": 2.433, "its_metals": "Zn at 1.65 Å (3 O), Ga at 1.73 Å (4 O)", "Bader_charge_e": -0.44}], "H's_wavenumbers_cm⁻¹": [1680, 912, 433], "film's_change": {"furthest_move": "O by 0.97 Å", "move_over_0.5_Å": "1 O", "bonds_broken": "1 Zn–O"}, "atoms_within_3.5_Å_xyz": "H 0.00 0.00 0.00; Zn -1.13 -0.45 1.12; Ga 1.64 -0.19 -0.52; O 1.07 1.06 -1.91; O 1.83 -1.49 0.96; O -1.14 -2.46 1.16; O -2.94 -0.42 0.47; O 0.96 2.89 0.31; O 2.97 0.77 0.41; O -1.12 0.46 2.87; O 2.72 -1.12 -1.72; Ga 1.36 2.82 -1.50", "formation_energy_eV": {"r²SCAN": 0.78, "HSE06": 0.63, "DD-PBE0": 0.19, "HISS": 0.22, "HSE06, relaxed": 0.6}}], "level_(+1/−1)_with_H⁻_alone_at_−1,_from_the_conduction_edge_eV": {"r²SCAN": 0.95, "HSE06": 0.74, "DD-PBE0": 0.31, "HISS": 0.38, "HSE06, relaxed": 0.72}, "methods_agree_on_its_sign": true, "lowest_hydroxyls_beside_two_trapped_electrons_at_charge_−1,_from_400_starts": [{"hydrogen_is": "a hydroxyl", "hydrogen": [{"nearest_O_Å": 0.996, "next_O_Å": 1.65, "between_those_O_Å": 2.61, "nearest_O's_metals": "Ga at 1.85 Å (4 O), Zn at 1.97 Å (4 O)", "Bader_charge_e": 0.62}], "trapped_electrons": {"of_the_highest_filled_level": "Zn with 3 O has 23% (and gains 0.53 e), Ga with 3 O has 20% (and gains 0.63 e)", "closest_of_those_metals": "Zn–Ga at 2.34 Å, against 2.91 in the perfect film"}, "H's_wavenumbers_cm⁻¹": [3091, 1225, 879], "film's_change": {"furthest_move": "O by 1.89 Å", "move_over_0.5_Å": "2 O and 1 In", "bonds_broken": "1 In–O, 1 Ga–O and 2 Zn–O", "bonds_made": "1 Zn–O"}, "atoms_within_3.5_Å_xyz": "H 0.00 0.00 0.00; O -0.10 -0.99 -0.11; O 0.69 1.49 0.16; Ga 1.66 -1.57 -0.22; Zn -1.34 -1.61 1.29; Ga 0.85 1.60 -1.77; Ga 2.33 1.18 1.02; Zn -0.79 2.91 0.05; O 2.98 -0.39 0.23; O -1.32 -0.59 2.96; Zn 0.08 0.10 -3.40; O 1.74 -2.64 1.30; O -2.50 2.25 -0.80", "formation_energy_eV": {"r²SCAN": 0.3, "HSE06": 0.08, "DD-PBE0": -0.34, "HISS": -0.27, "HSE06, relaxed": 0.03}, "notes": ["The film doesn't go back once this form is undone, but in r²SCAN stays 0.07 eV over where it began, which could hide a gain of its own."]}, {"hydrogen_is": "a hydroxyl", "hydrogen": [{"nearest_O_Å": 0.98, "next_O_Å": 1.89, "between_those_O_Å": 2.84, "nearest_O's_metals": "Ga at 1.87 Å (3 O), Zn at 1.95 Å (4 O)", "Bader_charge_e": 0.62}], "trapped_electrons": {"of_the_highest_filled_level": "Ga with 3 O has 19% (and gains 0.53 e), In with 4 O has 19% (and gains 0.62 e)", "closest_of_those_metals": "Ga–In at 2.49 Å, against 3.13 in the perfect film"}, "H's_wavenumbers_cm⁻¹": [3414, 1030, 567], "film's_change": {"furthest_move": "O by 1.38 Å", "move_over_0.5_Å": "2 O and 1 Ga", "bonds_broken": "1 In–O and 1 Ga–O", "bonds_made": "1 In–O"}, "atoms_within_3.5_Å_xyz": "H 0.00 0.00 0.00; O 0.05 0.97 -0.09; O -0.71 -1.74 0.22; Ga -1.58 1.62 -0.73; Zn 0.96 -2.08 1.18; Zn 1.47 2.32 0.06; O -1.92 0.36 2.10; O -2.81 0.31 -0.66; In -2.69 -1.26 0.83; O 0.92 -1.03 2.79; Ga -0.67 -0.15 3.31; O 2.87 -0.40 -1.85; O 3.15 1.37 0.23", "formation_energy_eV": {"r²SCAN": 0.35, "HSE06": 0.1, "DD-PBE0": -0.32, "HISS": -0.25, "HSE06, relaxed": 0.07}}, {"hydrogen_is": "a hydroxyl", "hydrogen": [{"nearest_O_Å": 0.981, "next_O_Å": 1.69, "between_those_O_Å": 2.64, "nearest_O's_metals": "Zn at 2.02 Å (3 O), Zn at 2.07 Å (4 O), Zn at 2.07 Å (4 O)", "Bader_charge_e": 0.61}], "trapped_electrons": {"of_the_highest_filled_level": "Zn with 3 O has 16% (and gains 0.51 e), Zn with 3 O has 15% (and gains 0.44 e), Zn with 3 O has 9% (and gains 0.25 e)", "closest_of_those_metals": "Zn–Zn at 2.51 Å, against 3.45 in the perfect film"}, "H's_wavenumbers_cm⁻¹": [3360, 1004, 818], "film's_change": {"furthest_move": "O by 3.00 Å", "move_over_0.5_Å": "1 O and 3 Zn", "bonds_broken": "3 Zn–O", "bonds_made": "2 Zn–O"}, "atoms_within_3.5_Å_xyz": "H 0.00 0.00 0.00; O 0.84 0.18 0.47; O -1.09 -0.51 -1.19; Zn 1.54 -1.70 0.74; Zn 2.37 0.70 -0.83; In -1.74 1.60 -1.16; Zn 1.15 0.68 2.46; O -2.16 1.58 0.93; O 1.46 0.52 -2.61; In -2.09 -2.20 -0.69; O 1.07 -1.40 2.74; O 3.13 -0.91 -0.12; In -0.30 -0.82 -3.15; O -0.44 3.23 -0.48; O 0.90 2.59 2.02", "formation_energy_eV": {"r²SCAN": 0.44, "HSE06": 0.27, "DD-PBE0": -0.13, "HISS": 0.04, "HSE06, relaxed": 0.23}, "notes": ["The film doesn't go back once this form is undone, but in r²SCAN stays 1.56 eV over where it began, which could hide a gain of its own."]}], "that_level_with_the_lower_of_H⁻_and_a_hydroxyl_beside_two_trapped_electrons_eV": {"r²SCAN": 0.73, "HSE06": 0.52, "DD-PBE0": 0.09, "HISS": 0.18, "HSE06, relaxed": 0.48}, "methods_agree_on_that_one's_sign": true, "notes": ["The defect was undone at 41 minima of charge +1, and gains of up to 0.19 eV were added back at 18 of all 342.", "The search for hydroxyls at −1 passed over 1 of its lowest traps."], "run_times": ["rough r²SCAN relaxations of a search, in our DFT code, 53 runs (162 to 163 atoms): 50 to 560 s each on 8 vCPUs (AMD EPYC).", "r²SCAN single points at the search's sites, with the search for lower states, in our DFT code, 4 runs (163 atoms): 74 to 104 s each on one H200.", "rough r²SCAN relaxations of a search, in our DFT code, 22 runs (163 atoms): 15 to 73 s each on one H200.", "r²SCAN relaxation and single point, in our DFT code, 7 runs (162 to 163 atoms): 13 to 19 s each on one H200.", "single points in HSE06, DD-PBE0, HISS, with the search for lower states, in our DFT code, 13 runs (162 to 163 atoms): 37 to 59 s each on one H200.", "HSE06 relaxation and single point, in our DFT code, 7 runs (162 to 163 atoms): 20 to 39 s each on one H200.", "single points in r²SCAN, HSE06, DD-PBE0, HISS, with the search for lower states, in our DFT code (162 atoms): 115 s on one H200.", "single points in HSE06, with the search for lower states, in our DFT code (162 atoms): 37 s on one H200.", "the whole cell's rough r²SCAN force constants, by finite differences, in our DFT code, 10 runs (163 atoms): 113 to 180 s each on one H200.", "r²SCAN saddle search and single point, in our DFT code, 6 runs (163 atoms): 13 to 25 s each on one H200.", "HSE06 saddle search and single point, in our DFT code, 6 runs (163 atoms): 26 to 37 s each on one H200.", "the molecule H₂ in each method, in our DFT code (2 atoms): 43 s on one H200.", "r²SCAN force constants by finite differences, in our DFT code, 6 runs (163 atoms): 11 to 20 s each on one H200.", "rough r²SCAN relaxations of a search, in our DFT code, 106 runs (162 to 163 atoms): 131 to 3,226 s each on 4 vCPUs (AMD EPYC, Intel Xeon).", "r²SCAN relaxation and single point, in our DFT code, 5 runs (162 to 163 atoms): 237 to 583 s each on 8 vCPUs (AMD EPYC, Intel Xeon).", "single points in HSE06, DD-PBE0, HISS, with the search for lower states, in our DFT code, 2 runs (163 atoms): 52 to 63 s each on one H100.", "HSE06 relaxation and single point, in our DFT code, 3 runs (163 atoms): 24 to 39 s each on one H100.", "r²SCAN force constants by finite differences, in our DFT code, 3 runs (163 atoms): 285 to 354 s each on 8 vCPUs (AMD EPYC).", "single points in HSE06, DD-PBE0, HISS, with the search for lower states, in our DFT code (163 atoms): 848 s on 16 vCPUs (AMD EPYC)."]}